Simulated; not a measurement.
{"step": "Co(CH2CHCH2)(CO)3* → Co(CH2CHCH)(CO)3* + H*", "covered_by": "Co*, 9 in the cell, or 6.1 a nm²", "face": "CoSi₂(111)", "about": "Part of a network of reactions for the thermal atomic layer deposition of CoSi2 on itself. The slab was cut from the crystal at rev-vdW-DF2's lattice (a = 5.349 Å), and is 10.7 Å thick, with its lowest 50% of atoms held and Si outermost. In rev-vdW-DF2 it had the lowest surface energy of 18 endings of 9 low-index faces that aren't polar, each in its smallest cell, at chemical potentials midway between those of the film's equilibria with its two neighbouring solids. In rev-vdW-DF2's tests of this slab with Cl, CO and an adatom, a finer k-mesh than the energies' moved an energy of adsorption by up to 0.02 eV (1.6%), a wider cell (where the site was the same) by 0.01 eV (1.2%), and more held layers by 0.09 eV (7.5%), where the percentages are of those energies' mean size.", "method": "Plane-wave PAW DFT in our DFT code. rev-vdW-DF2 made the structures and vibrations, from starts that learned potentials proposed, and r²SCAN+rVV10, optB88-vdW and RPBE are single points on those structures. optB88-vdW is close kin to rev-vdW-DF2, so their agreement shows little. RPBE has no dispersion, so it binds large fragments too weakly, to the slab and to each other. A star marks what is adsorbed. Energies are electronic, with no zero-point energy unless they say so. PET-MAD ran with D3 dispersion. The slab is Co48Si96, with its lowest 72 atoms held, in a cell of 1.49 nm² by 30 Å, with a dipole correction. Its k-mesh is 2×2 shifted for structures and 3×3 shifted for energies, which are extrapolated from a Gaussian smearing of 0.2 eV. Each energy had a search for lower electronic states. rev-vdW-DF2's also tested for a magnet, and the other methods have spin only where it found one. But r²SCAN+rVV10, which favours magnets, was tried with spin on this layer in any case. In a bond or a structure the slab's atoms are marked (s) and the layer's (l), and z is from the slab's highest atom under the layer alone. Atoms count as bonded within 1.22 times the sum of their covalent radii plus 0.1 Å, and hollows of different stacking aren't told apart. Wavenumbers are with the slab held still, so by the reduced mass the stretch of a bond to one of its atoms is too low, by up to about half where that atom is much the lighter. The layer is held still too, so the stretch of a heavy atom's bond to one of its light atoms can be several times too low. The layer serves as the surface. Its atoms stay near their places in the lowest arrangement found in which all touch the slab, and none of the slab's moves by over about 1.8 Å. Each energy is taken against that layer alone. Whatever the equation names is added to the whole layer. Whether such a layer would form, or last at a process's temperature, isn't tested here. Each reactant and product is at its lowest found, in a cell of its own with the whole layer.", "the_layer_alone_in_rev-vdW-DF2": {"copies_by_their_bonds": {"Co to 3 Co and 4 Si": 9}}, "search": "The learned potential PET-MAD began 18 scans and 40 guesses with the bonds half made, and refined the lowest. DFT tried 1 of its lowest paths, and a lower one may exist. Moves between sites are taken to be faster than the step.", "known_errors": ["Against 15 barriers of small molecules on Ru, Rh, Ir and NiAl, derived from measurements (three are those of functionals that match molecular beams, one of them RPBE), the mean absolute error was 0.41 eV (46% of the mean size) in rev-vdW-DF2, 0.50 (55%) in r²SCAN+rVV10, 0.35 (39%) in optB88-vdW and 0.16 (18%) in RPBE. On average rev-vdW-DF2 put the 7 from the gas 0.56 eV (77%) too low, the 5 splittings on the surface 0.29 eV (31%) too low and the 3 recombinations 0.28 eV (22%) too high. In rev-vdW-DF2, 29 differences between them of over 0.2 eV (0.87 on average) were 58% off, and 86% had the right sign. So rev-vdW-DF2 missed our pass mark (0.2 eV and 25%, with differences under 50% off and 85% right in sign). RPBE met it. Trends between faces are barely tested. No measured case had a halogen, a precursor or a large ligand, or was on Mo or a silicide.", "In all 26 whole reactions that were checked against tabulated enthalpies (of metal halides, carbonyls and RuO₄), all four methods put the way from the gaseous precursor to the film too far uphill, by a mean 1.6 to 1.9 eV a molecule (47% to 57% of the mean size). Their spread doesn't show this error, and how it's shared among the steps is unknown.", "That check is of clean faces. Among spectators only two values were checked, water's binding among O on Ru and CO's barrier to burning among O on Rh (with 0.44 of a layer, against the measured 0.5), and the mean absolute error was 0.18 eV (20% of the mean size) in rev-vdW-DF2, 0.33 (37%) in r²SCAN+rVV10, 0.18 (21%) in optB88-vdW and 0.27 (30%) in RPBE. These are too few for a pass.", "A lower arrangement may exist. A fragment that is no step's reactant has seldom had such a start.", "Of 161 random states and tops on covered faces, a search twice as long from another seed found one lower by over 0.1 eV for 29 (18%), by 1.12 eV at most, and only a higher one for 25. It found one for 1 of the 2 that had none.", "In 14 random cases with no spin in the narrower cells, VASP's r²SCAN+rVV10 gave the saddles' heights over their two ends within 0.008 eV of this program's on average (1.0% of their mean size), and 0.04 eV at worst."], "outcome": "The top is a saddle that was converged on DFT's forces, with a negative curvature along its mode. DFT relaxations from its two sides gave the structures before and after it. Those could stop at 0.05 eV/Å, so either may be a shelf and no true minimum.", "top_above_the_reactants_eV": {"covered": {"rev-vdW-DF2": 1.29, "r²SCAN+rVV10": 1.52, "optB88-vdW": 1.34, "RPBE": 1.45, "range": "0.23 eV, 16% of their mean size (0.23 eV without RPBE)"}, "clean": {"rev-vdW-DF2": -0.02, "r²SCAN+rVV10": -0.35, "optB88-vdW": 0.23, "RPBE": 0.8}}, "top_above_the_free_molecule_eV": {"covered": {"rev-vdW-DF2": -1.49, "r²SCAN+rVV10": -1.47, "optB88-vdW": -1.43, "RPBE": 0.4, "range": "1.89 eV, 158% of their mean size (0.06 eV without RPBE)", "signs": "differ, but only by RPBE's"}, "clean": {"rev-vdW-DF2": -0.58, "r²SCAN+rVV10": -0.97, "optB88-vdW": -0.45, "RPBE": 1.09}}, "rise_of_the_top_from_the_clean_face_eV": {"rev-vdW-DF2": -0.91, "r²SCAN+rVV10": -0.5, "optB88-vdW": -0.98, "RPBE": -0.69, "range": "0.48 eV, 62% of their mean size (0.48 eV without RPBE)", "signs": "agree"}, "rates": {"about": "By transition-state theory, at kT/h over the highest in free energy of the top and the two sides, with no tunnelling, diffusion or count of equivalent paths. Where two fragments meet, a constant is per site, and is to be multiplied by both coverages. The adsorbate's atoms vibrate harmonically on a rigid slab, with imaginary modes and those under 50 cm⁻¹ raised to that, which understates the entropy of what is loosely bound. They leave out the layer's own vibrations and the entropy of its arrangements. The products apart have no energy here, so no rise to them is counted.", "°C": [200, 300, 400], "forward": {"rev-vdW-DF2_zero_point_change_to_the_top_eV": -0.18, "rev-vdW-DF2_prefactor_over_the_top_at_300_°C_per_s": "6.1e+12", "log10_rate_constant_per_s": {"rev-vdW-DF2": [0.9, 3.1, 4.6], "r²SCAN+rVV10": [-1.6, 1.0, 2.8], "optB88-vdW": [0.4, 2.6, 4.2], "RPBE": [-0.8, 1.6, 3.4], "range": [2.5, 2.1, 1.8], "range_without_RPBE": [2.5, 2.1, 1.8]}}, "from_the_gas": {"about": "Of an ideal gas that is trapped at every collision, and then either leaves or takes this step, on 15 sites a nm².", "collisions_per_site_and_s_at_10_Pa": [6000.0, 5400.0, 5000.0], "log10_chance_per_collision": {"rev-vdW-DF2": [0.0, 0.0, 0.0], "r²SCAN+rVV10": [0.0, 0.0, 0.0], "optB88-vdW": [0.0, 0.0, 0.0], "RPBE": [-8.4, -7.8, -7.4], "range": [8.4, 7.8, 7.4], "range_without_RPBE": [0.0, 0.0, 0.0]}}}, "in_rev-vdW-DF2": {"apart": {"Co(CH2CHCH2)(CO)3*": "Co to 3 Co and 1 Si; C to 1 Co (×4)"}, "along_the_path": {"before": {"eV_against_the_top_on_the_structures_mesh": -1.28, "parting_C2–H4_Å": 1.09, "bonded": "Co to 3 Co and 1 Si; C to 1 Co (×4)"}, "top": {"eV_against_the_top_on_the_structures_mesh": 0.0, "parting_C2–H4_Å": 1.67, "bonded": "Co to 2 Co and 1 Si; C to 2 Co; H to 1 Co; C to 1 Co (×3); O to 1 Co"}, "after": {"eV_against_the_top_on_the_structures_mesh": -0.92, "parting_C2–H4_Å": 2.54, "bonded": "Co to 3 Co and 1 Si; C to 2 Co; H to 1 Co and 1 Si; C to 1 Co (×3)"}}, "at_the_top": {"bonds_to_the_slab_Å": {"Co1–Si(s)": [2.34], "Co1–Co(l)": [2.6, 2.6], "C2–Co(l)": [1.96, 2.27], "H4–Co(l)": [1.51], "C5–Co(l)": [2.12], "C12–Co(l)": [2.02], "O13–Co(l)": [2.12], "C14–Co(l)": [1.78]}, "own_bonds_Å": {"C2–C5": 1.42, "Co1–C7": 2.06, "C5–C7": 1.47, "Co1–C10": 1.77, "C10–O11": 1.16, "Co1–C12": 1.84, "C12–O13": 1.2, "Co1–C14": 2.19, "C14–O15": 1.17}, "bader_charge_e": -0.96, "bader_charges_e": {"Co1": 0.49, "C2": -0.25, "C5": -0.11, "C7": -0.13, "C10": 0.91, "O11": -1.12, "C12": 0.65, "O13": -1.09, "C14": 0.76, "O15": -1.1}, "work_function_eV": {"the_layer_alone": 4.77, "with_it": 4.88}, "wavenumbers_cm-1": "727i 40 45 74 82 95 114 134 148 181 201 215 243 283 294 300 369 387 397 411 418 423 450 484 490 532 579 764 838 891 965 1009 1069 1186 1208 1375 1421 1702 1860 1864 1962 2968 2979 2992 3037", "structure_Å": "Co1 0.00 0.00 2.06; C2 0.60 -3.78 1.68; H3 1.56 -3.70 2.21; H4 0.23 -5.39 1.89; C5 -0.38 -2.83 2.09; H6 -1.43 -3.04 1.85; C7 -0.16 -1.77 3.09; H8 -1.02 -1.63 3.76; H9 0.77 -1.91 3.66; C10 1.75 -0.16 2.25; O11 2.86 -0.20 2.57; C12 -1.83 0.18 2.07; O13 -2.96 0.39 2.41; C14 0.29 2.17 2.16; O15 0.27 2.65 3.23; Si(s) -0.64 0.05 -0.19; Co(l) 0.42 1.96 0.40; Co(l) 0.49 -1.93 0.38; Co(l) 0.51 -5.26 0.41; Co(l) -2.84 0.10 0.32"}}, "notes": ["Co(CH2CHCH2)(CO)3* is bound differently on the clean face (no bond to the slab), so the two faces' values are of unlike states.", "Past the top further bonds part, to give Co(CH2CHCH)(CO)2* + CO* + H*, so the path doesn't end at the equation's products.", "Where a top lies below the reactants or the products, the barrier is only the rise to the higher of those."], "doubts": ["Some of these results are doubtful; see the notes after them."], "notes_on_the_results": {"doubts": ["Co(CH2CHCH2)(CO)3* has a moment in r²SCAN+rVV10 that differs from rev-vdW-DF2's by over 2 μB, so that energy may include the slab's own magnetism.", "Co(CH2CHCH2)(CO)3* is 0.44 eV higher in rev-vdW-DF2 in the lowest pose found with no bond past the usual limit.", "The top has a moment in r²SCAN+rVV10 that differs from rev-vdW-DF2's by over 2 μB, so that energy may include the slab's own magnetism.", "The layer alone has a moment in r²SCAN+rVV10 that differs from rev-vdW-DF2's by over 2 μB, so that energy may include the slab's own magnetism."]}, "run_times": ["a search for a fragment's layers with the learned potential PET-MAD (179 atoms): 6,278 s on 16 vCPUs (AMD EPYC).", "anneals by molecular dynamics, and relaxations with a learned potential, and not DFT (153 atoms): 101 s on one shared H100.", "relaxations with a learned potential, and not DFT (153 atoms): 1 s on one shared H100.", "rev-vdW-DF2 relaxation of a slab in our DFT code, 4 runs (153 atoms): 255 to 503 s each on 16 vCPUs (AMD EPYC, Intel Xeon).", "rev-vdW-DF2 single point on a slab in our DFT code, with a search for lower electronic states, 3 runs (153 atoms): 82 to 1,539 s each on 16 vCPUs (AMD EPYC, Intel Xeon).", "a search for a fragment's poses with the learned potential PET-MAD (168 atoms): 4,199 s on 16 vCPUs (AMD EPYC).", "a search for a step's saddles with the learned potential PET-MAD (168 atoms): 4,396 s on 16 vCPUs (AMD EPYC).", "rev-vdW-DF2 search for a saddle and its ends in our DFT code, with the learned potential PET-MAD choosing the steps (168 atoms): 4,539 s on 16 vCPUs (Intel Xeon).", "r²SCAN+rVV10 single point on a slab in our DFT code, with a search for lower electronic states, 2 runs (153 to 168 atoms): 297 to 889 s each on 16 vCPUs (AMD EPYC, Intel Xeon).", "optB88-vdW single point on a slab in our DFT code, with a search for lower electronic states, 2 runs (153 to 168 atoms): 268 to 361 s each on 16 vCPUs (Intel Xeon).", "RPBE single point on a slab in our DFT code, with a search for lower electronic states, 2 runs (153 to 168 atoms): 279 to 377 s each on 16 vCPUs (Intel Xeon).", "r²SCAN+rVV10 single point on a slab in our DFT code, with a search for lower electronic states, 2 runs (153 to 168 atoms): 686 to 2,275 s each on 32 vCPUs (AMD EPYC).", "a run of our DFT code that needed more memory (168 atoms): 1,476 s on 16 vCPUs (Intel Xeon).", "rev-vdW-DF2 single point on a slab in our DFT code, with a search for lower electronic states (168 atoms): 714 s on 32 vCPUs (Intel Xeon).", "rev-vdW-DF2 force constants of an adsorbate by finite differences in our DFT code, 3 runs (168 atoms): 1,988 to 3,566 s each on 16 vCPUs (Intel Xeon)."]}